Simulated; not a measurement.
{"formula": "Ca4NiO6", "space_group": "R-3c", "property": "electronic permittivity and Born charges", "method": {"name": "HSE06 perturbation theory, with the ions held, on the structure from r²SCAN+U (U = 2.4 eV on Ni)", "program": "dft", "known_error": "In our tests of HSE06 on 19 crystals without moments, the electronic permittivity was typically 2% from the measured one, and at worst 35% too low."}, "notes": ["The indices and the reflectance, at normal incidence, hold well below the gap and above the vibrations, and the polarisability is by Clausius and Mossotti's relation. A single permittivity is a mean over directions, and the single index and the reflectance follow from the mean electronic permittivity. The principal indices are listed lowest first, and the birefringence is their spread.", "Tensors have x along a and y in the plane of a and b, and a Born tensor is that of the atom at its site's listed position, with a row for each direction of the field. An element's sites are numbered in the structure's order.", "The structure's stability wasn't tested in HSE06.", "The remaining notes are on the crystal's structure and ground state.", "In a compound of low-spin Fe, Co or Ni without moments, the gap in r²SCAN+U can be too wide as well as too narrow."], "structure": {"cell": {"a": 9.093, "c": 11.076}, "sites": [["Ca", "6a", 0, 0, 0.25], ["Ca", "18e", 0.3714, 0, 0.25], ["Ni", "6b", 0, 0, 0], ["O", "36f", 0.0296, 0.1847, 0.4005]], "relaxed_in": "r²SCAN+U (U = 2.4 eV on Ni)", "starting_structure": "a guess, made by putting other elements into another crystal's structure, and relaxing or resizing it with learned potentials"}, "values": {"electronic_permittivity": 4.53, "refractive_index": 2.13, "principal_refractive_indices": [2.11, 2.11, 2.163], "birefringence": 0.053, "reflectance_below_the_gap": 0.13, "electronic_polarisability_Å3_per_formula_unit": 17.1, "electronic_permittivity_tensor": [[4.45, 0, 0], [0, 4.45, 0], [0, 0, 4.68]], "born_charges_e": [{"site": "Ca1", "mean": 2.25, "tensor": [[1.49, 0, 0], [0, 1.49, 0], [0, 0, 3.79]]}, {"site": "Ca2", "mean": 2.58, "tensor": [[2.49, 0, 0], [0, 2.95, 0.58], [0, 0.44, 2.28]]}, {"site": "Ni", "mean": 2.23, "tensor": [[2.1, -0.05, 0], [0.05, 2.1, 0], [0, 0, 2.5]]}, {"site": "O", "mean": -2.04, "tensor": [[-1.62, 0.46, -0.31], [0.3, -2.3, 0.7], [-0.32, 0.68, -2.19]]}]}, "ground_state": {"method": "r²SCAN+U", "program": "dft", "energy_above_hull_meV_per_atom": 4, "magnetic_order": "none"}, "notes_on_the_results": {"notes": ["The field's k-mesh was a little too coarse. So the response is corrected by two thirds of the change that r²SCAN shows from that mesh to a converged one, since HSE06's electronic permittivity changed by about that share in our tests. Uncorrected, its mean is 4.50."]}, "run_times": {"this_property": ["HSE06 single point (22 atoms, 3×3×3 k-mesh): 77 s on 16 vCPUs (Intel Xeon).", "HSE06 DFPT permittivity and Born charges with their ground state (22 atoms, 3×3×3 k-mesh): 4.8 min on 16 vCPUs (AMD EPYC).", "r²SCAN DFPT permittivity and Born charges with their ground state, 2 runs (22 atoms): 24 s (3×3×3 k-mesh) and 1.8 min (54 k-points, 288-point k-mesh for the field's response in a reduced basis) on 16 vCPUs (AMD EPYC).", "Together these used 2.2 vCPU-hours."]}}